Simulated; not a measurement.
{"formula": "Fr3ThF7", "space_group": "Cm", "property": "refractive index and optical absorption", "method": {"name": "r²SCAN by independent particles, moved to HSE06's gap, without excitons, local fields, phonons or spin–orbit coupling", "program": "dft", "known_error": "In our tests on 54 crystals with direct gaps over 1.2 eV, it missed the refractive index measured below the gap by 3% on average, while Abbe numbers were about a quarter too high, and absorption near the edge was often only half the measured."}, "notes": ["The onsets rest on HSE06's gap, which is too narrow in such halides, and leave out excitons, which lower a real edge and so take back part of that error. In our tests on five, that gap lay from 1.5 eV under the measured edge of absorption to 0.3 above it.", "The remaining notes are on the crystal's structure and ground state.", "Nearly all the compounds of Fr from which the hull is built are copies of like elements' compounds, so a missing competing phase is likelier than usual.", "The gap of a halide in r²SCAN is typically 25 to 35% too narrow, by our tests.", "With spin–orbit coupling a gap in r²SCAN is usually too narrow, so it needn't be nearer the real one than the gap without."], "caution": "Some of these results are doubtful; see the notes after them.", "structure": {"cell": {"a": 9.647, "b": 9.227, "c": 7.887, "beta": 124.01}, "sites": [["Fr", "2a", 0, 0, 0], ["Fr", "4b", 0.0005, 0.261, 0.5012], ["Th", "2a", 0.4558, 0, 0.9689], ["F", "2a", 0.1659, 0, 0.7677], ["F", "2a", 0.3706, 0, 0.1886], ["F", "2a", 0.6226, 0, 0.8466], ["F", "4b", 0.1269, 0.3293, 0.2037], ["F", "4b", 0.3749, 0.2079, 0.7749]], "relaxed_in": "r²SCAN", "starting_structure": "a guess, made by putting other elements into another crystal's structure, with its cell estimated from like compounds, by learned potentials and a fit to DFT's volumes"}, "values": {"refractive_index_at_long_wavelengths": 1.5, "electronic_permittivity": 2.25, "refractive_index_at_589_nm": 1.51, "birefringence_at_long_wavelengths": 0.008, "birefringence_at_589_nm": 0.008, "abbe_number": 78, "onset_of_direct_absorption_at_1_per_μm_eV": 7.73, "onset_above_band_gap_eV": 0.45, "onset_of_direct_absorption_at_10_per_μm_eV": 8.95, "direct_absorption_at_589_nm_per_μm": 0, "efficiency_of_an_ideal_solar_cell_0.5_μm_thick_by_direct_absorption_percent": 0.0}, "ground_state": {"method": "r²SCAN", "program": "dft", "energy_above_hull_meV_per_atom": 4, "magnetic_order": "none"}, "notes_on_the_results": {"notes": ["Every transition is moved up by 1.14 eV, which makes the least direct gap 7.29 eV, as in HSE06. That is also its band gap.", "The transition across r²SCAN's least direct gap, at Γ, is weak: its Kane energy 2|p|²/m is 0.23 eV, as a mean over polarisations. The first transition at that point whose mean Kane energy is 1 eV or more lies 0.45 eV higher.", "Direct absorption that is under 1 per μm, but can still matter in a thick piece, begins at the least direct gap of 7.29 eV.", "Some polarisation reaches 1 per μm at 7.59 eV, and at 7.82 eV all of them do, a spread of 0.22 eV. The first polarisation lies at 46° from a and the last at 15° from c, 64° apart.", "Up to 14 eV, the mean ε₂, smoothed by 0.1 eV, has peaks of 1.6 at 9.6 eV and 2.7 at 13.0 eV.", "Spin–orbit coupling, which is left out, narrows the least direct gap by 0.29 eV, and may move the onsets by as much."]}, "run_times": {"this_property": ["HSE06 single point with band energies (11 atoms, 16 k-points, bands at 3 k-points): 18 s on 16 vCPUs (Intel Xeon).", "r²SCAN single point with independent-particle optics, 2 runs (11 atoms, 60 k-points): 49 s (1 k-point for the optics, 46 empty bands) and 7.6 min (69 empty bands, k·p interpolation between the k-points) on 4 vCPUs.", "Together these used 39 vCPU-minutes."]}}